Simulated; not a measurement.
{"formula": "PuWB3", "space_group": "P2_1/m", "property": "orbital make-up of the electronic states", "method": {"name": "r²SCAN, with Löwdin's projections of the states", "program": "our DFT code", "known_error": "In our tests on 61 crystals, our DFT code and VASP agreed within 0.05 eV on a centre and 1 point on a share nine times in ten, but another choice of orbitals often changes a share by 10 to 60% of itself, and typically moves a centre by 0.1 eV, or by 0.3 for an early metal's d and 0.7 for a metal's p."}, "notes": ["Our DFT code projects the states on free atoms' orbitals, made orthogonal by Löwdin's method, and our own script averages over energy, so counts and shares are approximate.", "A shell's centre is the mean energy of the middle 80% of its filled states, over all its element's atoms, and its marks are the means around their 10% and 90% points. Its count includes its share of the bonds, so a formally empty shell has one too.", "Energies are from the Fermi level, and states are counted down to −12 eV, or −17 for Pu 6d, W 5d and B 2p. A shell may have gaps between its marks, so its centre is a mean and needn't be a level. Weight in a distant band can pull a mark far out, and the centre too.", "In reality the 5f states of Pu are much changed by spin–orbit coupling and by correlation, which are left out, so their figures are only a rough guide.", "Densities of states are of both spins, and are converged to about 5%, except beside narrow peaks and in dips. Those at the Fermi level are averaged over about 0.1 eV, so beside a steep edge they take in its tail.", "The rest of the states lies in shells that aren't named, such as most elements' outer s, or in no orbital, as between the atoms. Most metals' empty p shells aren't projected on, so their neighbours' counts and shares take in part of that weight.", "The d shell of Pu is wide enough to take in part of the neighbours' states, so its weight in the filled states and at the Fermi level can be too high.", "These states are calculated without spin–orbit coupling, which would split W 5d.", "The remaining notes are on the crystal's structure and ground state.", "A partly filled 5f shell has several states in r²SCAN, and a calculation can end in one that is up to 0.1 eV per atom above the lowest, with another gap and another ranking of the magnetic orders. In our tests, r²SCAN's volumes for metals with moments on plutonium ran from 6% too small to 10% too large.", "The ground state's moments on plutonium are the spins alone, without the orbital moments that spin–orbit coupling brings. The real moments on plutonium, and their order, may be quite different, and in many such metals they vanish.", "DFT can miss strong correlation in the 5f bands of plutonium, so the real states at the Fermi level may be quite different.", "r²SCAN can give a metal moments that are too large, or that the real one lacks, and can choose the wrong order."], "structure": {"cell": {"a": 5.508, "b": 3.111, "c": 6.871, "beta": 103.48}, "sites": [["Pu", "2e", 0.1652, 0.25, 0.1973], ["W", "2e", 0.3134, 0.25, 0.716], ["B", "2e", 0.5839, 0.25, 0.0274], ["B", "2e", 0.5877, 0.25, 0.5075], ["B", "2e", 0.9177, 0.25, 0.5074]], "relaxed_in": "r²SCAN", "starting_structure": "a guess, made by putting other elements into another crystal's structure, and relaxing or resizing it with learned potentials"}, "values": {"filled_shells": {"Pu 6d": {"electrons_per_atom": 2.4, "centre_eV": -3.78, "lower_mark_eV": -10.2, "upper_mark_eV": -0.7}, "Pu 5f": {"electrons_per_atom": 5.3, "centre_eV": -1.15, "lower_mark_eV": -2.4, "upper_mark_eV": -0.4}, "W 5d": {"electrons_per_atom": 4.7, "centre_eV": -3.61, "lower_mark_eV": -8.2, "upper_mark_eV": -0.8}, "B 2p": {"electrons_per_atom": 2.4, "centre_eV": -4.87, "lower_mark_eV": -9.4, "upper_mark_eV": -1.9}}, "states_at_the_fermi_level_per_eV_per_atom": 0.41, "mean_states_per_eV_per_atom_in_ranges_from_the_fermi_level": {"−1.5 to 0 eV": 0.81, "−0.3 to 0 eV": 0.61, "0 to 0.3 eV": 0.31, "0 to 1.5 eV": 0.56}, "shares_at_the_fermi_level_percent": {"Pu 5f": 43, "W 5d": 23, "B 2p": 15, "Pu 6d": 12, "the rest": 6}, "states_at_the_fermi_level_per_eV_per_atom_of_its_element": {"Pu 6d": 0.25, "Pu 5f": 0.89, "W 5d": 0.48, "B 2p": 0.1}}, "ground_state": {"method": "r²SCAN", "program": "our DFT code", "energy_above_hull_meV_per_atom": 0, "magnetic_order": "antiferromagnetic"}, "notes_on_the_results": {"notes": ["Within 1.5 eV of the Fermi level the density of states, per eV and atom and averaged over about 0.1 eV, is highest (1.22) at −1.10 eV. It stays above half of that from −1.63 to −0.58 eV, which reaches beyond those 1.5 eV. Within 1.5 eV of the Fermi level it is lowest (0.29) at +0.15 eV."]}, "run_times": {"this_property": ["Our DFT code, r²SCAN single point with density of states (10 atoms, 462 k-points, 2,520-point k-mesh for the density of states, spin-polarised): 68 s on 16 vCPUs (AMD EPYC)."]}}